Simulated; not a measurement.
{"formula": "CaPd4In6", "space_group": "P-6m2", "property": "electric field gradients and quadrupole couplings", "method": {"name": "r²SCAN", "program": "our DFT code", "known_error": "In our tests on 74 crystals, 83 quadrupole couplings of various elements lay typically 10% from the measured ones, and within 25% four times in five, though small ones can be far off."}, "notes": ["The gradients are for atoms at rest. Vzz is the tensor's principal value of largest size. A coupling is the size of eQVzz/h, for the isotope's tabulated quadrupole moment Q (Stone, IAEA, INDC(NDS)-0833, 2021). A site's number counts its element's sites in the structure's order.", "Spin–orbit coupling is left out, which can move the gradients at and beside In. In our tests it moved some heavy elements' by next to nothing, and Bi's in Bi₂Se₃ by over half."], "caution": "Some of these results are doubtful; see the notes after them.", "values": {"sites": {"Ca": {"Vzz_1e21_V_per_m2": -1.11, "asymmetry": 0.0, "isotope": "43Ca", "quadrupole_coupling_size_MHz": 1.09, "highest_NQR_line_MHz": 0.234}, "Pd1": {"Vzz_1e21_V_per_m2": -3.83, "asymmetry": 0.0, "isotope": "105Pd", "quadrupole_coupling_size_MHz": 61.2, "highest_NQR_line_MHz": 18.4}, "Pd2": {"Vzz_1e21_V_per_m2": -2.66, "asymmetry": 0.7, "isotope": "105Pd", "quadrupole_coupling_size_MHz": 42.4, "highest_NQR_line_MHz": 11.8}, "In1": {"Vzz_1e21_V_per_m2": -5.44, "asymmetry": 0.42, "Vzz_axis": "along c", "isotope": "115In", "quadrupole_coupling_size_MHz": 102, "highest_NQR_line_MHz": 16.7}, "In2": {"Vzz_1e21_V_per_m2": 4.27, "asymmetry": 0.1, "Vzz_axis": "along c", "isotope": "115In", "quadrupole_coupling_size_MHz": 79.7, "highest_NQR_line_MHz": 13.3}}}, "structure": {"cell": {"a": 7.822, "c": 4.324}, "sites": [["Ca", "1a", 0, 0, 0], ["Pd", "1c", "1/3", "2/3", 0], ["Pd", "3k", 0.7931, 0.2069, 0.5], ["In", "3j", 0.534, 0.466, 0], ["In", "3k", 0.1942, 0.8058, 0.5]], "relaxed_in": "r²SCAN", "starting_structure": "a guess, made by putting other elements into a known structure and scaling its cell"}, "ground_state": {"method": "r²SCAN", "program": "our DFT code", "energy_above_hull_meV_per_atom": 49, "magnetic_order": "none"}, "notes_on_the_results": {"notes": ["At In1, a coarser mesh of k-points changes the gradient by 8%.", "At In2, a coarser mesh of k-points changes the gradient by 5%.", "By Löwdin's projections, In1's p orbital along the axis of Vzz holds 0.73 electrons, and the two across it 0.68 each on average; In2's p orbital along the axis of Vzz holds 0.67 electrons, and the two across it 0.70 each on average. These counts move charge from anions to cations, so they compare only between sites with like neighbours, and to about 0.03 electron. In our tests an imbalance of under 0.2 electron followed the gradient poorly.", "The gradient at Pd1 and Pd2 is what is left of large parts that cancel. In our repeats of gradients over 0.3 × 10²¹ V/m² that passed our other checks, our DFT code's and VASP's sizes differed by over a quarter at 3 of 36 sites of Pd and 12 of 55 of Pt.", "At Ca, Pd1 and Pd2, a coarser mesh of k-points may change the gradient by up to a quarter, or by 0.04 × 10²¹ V/m² where it is small."]}, "run_times": {"this_property": ["Our DFT code, r²SCAN single point with electric field gradients, 2 runs (11 atoms): 43 s (588 k-points) and 56 s (960 k-points) on 4 vCPUs (Intel Xeon).", "Our DFT code, r²SCAN single point (11 atoms, 588 k-points): 72 s on 4 vCPUs (Intel Xeon).", "Together these used 11 vCPU-minutes."]}}